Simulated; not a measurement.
{"formula": "Nb2VRu5B2", "space_group": "P4/mbm", "property": "optical response and colour of a metal", "method": {"name": "r²SCAN", "program": "dft", "known_error": "In our tests on 21 metals, its reflectance near 633 nm missed the measured one by 4 percentage points in the median, but by 19 to 28 in copper, TiN and AuAl₂, and in an earlier test by 38 in VN."}, "notes": ["The spectrum is that of independent particles, without local fields or spin–orbit coupling. The free electrons' damping isn't calculated, but taken as 0.1 eV. The transitions between bands are smeared by 0.1 eV, and their lifetimes, which would smooth peaks and dips, are left out.", "A reflectance is a flat surface's at normal incidence, and the colour is that of its mirror reflection in daylight. They and ε are means over polarisations. The film is free-standing and has that mean ε, and the sunlight is AM1.5G. The sphere is far smaller than the wavelength, and a value for a range is a mean over photon energy.", "The lowest plasmon is taken as the first energy at which ε₁ rises through zero with an ε₂ under 2, or under 5 if that zero is sharp. The strongest peak of energy loss can lie far higher. Over 8 eV ε₁ often grazes zero, so the plasmon can be many eV wide, and another zero could have counted. Its energy hasn't been tested against measurement."], "values": {"unscreened_plasma_energy_of_free_electrons_eV": 2.88, "least_unscreened_plasma_energy_over_polarisations_eV": 1.44, "polarisation_of_plasmon_and_onset": "along c", "lowest_plasmon_eV": 14.92, "interband_onset_eV": null, "reflectance_percent": {"450 nm": 62, "550 nm": 61, "633 nm": 58, "650 nm": 57}, "permittivity_at_633_nm": {"ε1": 27, "ε2": 33}, "interband_ε2": {"0.5 eV": 5.1, "0.75 eV": 9.0, "1 eV": 17, "1.25 eV": 24, "1.5 eV": 33, "2 eV": 34, "3 eV": 35, "5 eV": 15}, "colour_CIELAB": {"L*": 82, "a*": -1, "b*": -1, "C*": 2}, "sunlight_absorbed_by_an_opaque_piece_percent": 42, "daylight_through_a_10_nm_film_percent": 9, "width_of_hyperbolic_range_eV": 0.28, "absorption_of_a_small_sphere_in_water_um2_per_um3": {"400 to 700 nm": 5.6, "700 to 1350 nm": 1.7}, "mean_interband_ε2_from_800_to_2500_nm": 18}, "structure": {"cell": {"a": 9.284, "c": 2.953}, "sites": [["Nb", "4g", 0.1767, 0.6767, 0], ["V", "2a", 0, 0, 0], ["Ru", "2c", 0, 0.5, 0.5], ["Ru", "8j", 0.0698, 0.2133, 0.5], ["B", "4g", 0.3766, 0.8766, 0]], "relaxed_in": "r²SCAN", "starting_structure": "a calculated one from the Alexandria database"}, "ground_state": {"method": "r²SCAN", "program": "dft", "energy_above_hull_meV_per_atom": 0, "magnetic_order": "none"}, "notes_on_the_results": {"notes": ["The free electrons' plasma energy is 2.88 eV (1.4 across c and 4.6 along c). The plasmon is given for light polarised along c, where the crystal conducts best. That polarisation's ε₁ first rises through zero at 0.67 eV, but with an ε₂ of 14 that is too damped to count as a plasmon. The lowest zero that is sharp, or has little loss, is the plasmon at 14.92 eV.", "Up to 8 eV, the mean ε₂ of the transitions between bands has a local peak of 41 at 2.3 eV. For light polarised along c, the ε₂ of the transitions between bands is already over 1 at 0.3 eV, the lowest energy that is looked at, so no onset is given. A clear window, in which it stays under 1 just above the plasmon, is looked for only where the plasmon lies under 5 eV.", "The absorption of a small sphere of it in water has no strong, clear peak between 0.5 and 5 eV, but rises to 34 μm² per μm³ by 5 eV. The sphere's plasmon needs ε₁ near −3.5 and a small ε₂.", "From 0.3 eV, the lowest energy that is looked at, to 0.58 eV the crystal is hyperbolic: ε₁ is negative for one polarisation and positive for another, and in both larger in size than ε₂. The loss matters least at 0.40 eV, where ε is 29 + 12i across c and −81 + 33i along c. Its upper end is set by the negative ε₁, and just beyond it ε is −14 + 14i along c."]}, "run_times": {"this_property": ["r²SCAN single point with independent-particle optics (20 atoms, 256 k-points, 291 bands, k·p interpolation between the k-points): 4.8 min on 4 vCPUs (AMD EPYC)."]}}